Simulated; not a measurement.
{"formula": "La2CuAu3", "space_group": "Pmm2", "property": "Bader charges", "method": {"name": "r²SCAN, with Bader's analysis of the density", "program": "our DFT code", "known_error": "In our tests on over 100 crystals, our DFT code's and VASP's mean charges of an element differed by 0.01 e in the median, and by about 0.3 e at most, in perchlorates, where our DFT code's match a calculation with all the electrons."}, "notes": ["Sites are numbered by element in the order of the structure's list, and are given only where an element's atoms differ by 0.05 e or more.", "A Bader charge is not an oxidation state: in a salt it's usually smaller, and in an alloy it also counts how the atoms share the space.", "Our own script averages the atoms' charges, and gives any maximum of the density on a bond between two like atoms of a non-metal or metalloid to those atoms.", "Electrons between the atoms, as in an electride, count as an atom's unless the density has a maximum there.", "The values leave out spin–orbit coupling."], "values": {"mean_charges_e": {"La": 1.63, "Cu": -0.31, "Au": -0.99}, "charges_of_unlike_sites_e": {"Au1": -0.97, "Au2": -1.09, "Au3": -0.9}, "mean_basin_volumes_Å3": {"La": 21.9, "Cu": 18.2, "Au": 26.4}}, "structure": {"cell": {"a": 3.819, "b": 4.582, "c": 8.077}, "sites": [["La", "1a", 0, 0, 0], ["La", "1b", 0, 0.5, 0.4958], ["Cu", "1c", 0.5, 0, 0.3246], ["Au", "1c", 0.5, 0, 0.6426], ["Au", "1d", 0.5, 0.5, 0.1808], ["Au", "1d", 0.5, 0.5, 0.837]], "relaxed_in": "r²SCAN", "starting_structure": "a calculated one from the Open Quantum Materials Database"}, "ground_state": {"method": "r²SCAN", "program": "our DFT code", "energy_above_hull_meV_per_atom": 0, "magnetic_order": "none"}, "run_times": {"this_property": ["Our DFT code, r²SCAN single point with Bader charges (6 atoms, 630 k-points): 47 s on 4 vCPUs (AMD EPYC)."]}}